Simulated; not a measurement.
{"formula": "Sr3Th2NpN6", "space_group": "C2/m", "property": "relaxed structure and formation energy", "method": {"name": "r²SCAN", "program": "dft", "known_error": "On compounds of Pa to Cm in our tests, with or without rVV10, it missed over 50 measured formation enthalpies by 0.07 to 0.08 eV per atom and 147 volumes by 2.2% on average."}, "notes": ["A learned potential took the relaxation's first steps, and DFT finished it. No distortion of lower symmetry was looked for, except any that an order of spins or orbitals brings, so the crystal may be unstable against one.", "The values with spin–orbit coupling rest on a further run, with no atom moved and the spins started along c. All the others leave it out. With Pa to Cm we haven't tested the coupling's effect on the formation energy against measurement, and it can differ much between functionals and between programs.", "The hull is built from a list of measured and predicted phases of these elements, in the same method. Most of those were relaxed by a learned potential and then loosely by DFT, which in a few left the potential's cell as it was.", "In our tests the cohesive energies of Th to Cm missed by up to 1 eV per atom.", "A label such as Sr1 counts that element's sites, in the structure's order.", "The formation energy is relative to fcc Sr (ferromagnetic in r²SCAN, unlike the real metal; the moments lower that metal by about 8 meV per Sr atom), fcc Th, α-Np and N₂ molecules.", "Our list of phases has no other structure of this formula, so none was compared.", "A partly filled 5f shell has several states in r²SCAN, and a calculation can end in one that is up to 0.1 eV per atom above the lowest, with another gap and another ranking of the magnetic orders.", "The moments on neptunium are the spins alone, without the orbital moment, which opposes the spin and is usually as large or larger. The real moments on neptunium, and their order, may be quite different, or they may vanish.", "Thorium and neptunium have no stable isotopes, so this crystal is radioactive.", "With spin–orbit coupling a gap in r²SCAN is usually too narrow, so it needn't be nearer the real one than the gap without.", "r²SCAN can choose the wrong magnetic order, or give one to a crystal that really has none."], "caution": "Some of these results are doubtful; see the notes after them.", "values": {"formation_energy_eV_per_atom": -1.476, "energy_above_hull_meV_per_atom": 9, "cohesive_energy_eV_per_atom": 5.67, "band_gap_eV": 0.37, "gap_is_direct": false, "least_direct_gap_eV": 0.41, "density_g_per_cm3": 8.15, "volume_Å3_per_atom": 17.79, "magnetic_order": "ferromagnetic", "kind_of_order_is_decided_in_this_method": false, "net_moment_μB_per_formula_unit": 3.0, "formation_energy_with_spin_orbit_eV_per_atom": -1.484, "band_gap_with_spin_orbit_eV": 0.26, "dimensions_of_bonding": 3, "is_polar": false, "nearest_neighbours_Å": {"Np–N": 2.43, "Th–N": 2.49, "Sr–N": 2.73}, "neighbours": {"Sr1": "6 N (4 at 2.75 and 2 at 2.80 Å) [SrN₆ octahedron, angles 82 to 98°]", "Sr2": "6 N (2 at 2.73, 2 at 2.75 and 2 at 2.82 Å) [SrN₆ octahedron, angles 82 to 97°]", "Th": "6 N (4 at 2.49 and 2 at 2.50 Å), 3 Th (2 at 3.68 and 1 at 3.69 Å), 3 Np (1 at 3.68 and 2 at 3.69 Å) and 6 Sr (4 at 3.70 and 2 at 3.71 Å) [ThN₆ octahedron, angles 82 to 97°]", "Np": "6 N at 2.43 Å, 6 Th (2 at 3.68 and 4 at 3.69 Å) and 6 Sr (4 at 3.69 and 2 at 3.70 Å) [NpN₆ octahedron, angles 84 to 96°]", "N1": "1 Np at 2.43 Å, 2 Th at 2.50 Å and 3 Sr (2 at 2.73 and 1 at 2.80 Å)", "N2": "1 Np at 2.43 Å, 2 Th at 2.49 Å and 3 Sr (2 at 2.75 and 1 at 2.82 Å)"}, "shortest_distances_of_other_pairs_Å": {"Sr–Sr": 3.64}, "lowest_mixture_of_other_formulas": [{"formula": "SrThN2", "space_group": "R-3m", "share_of_atoms": 0.667, "formation_energy_eV_per_atom": -1.535, "structure_is_by_analogy": true}, {"formula": "SrNpN2", "space_group": "R-3m", "share_of_atoms": 0.333, "formation_energy_eV_per_atom": -1.385, "structure_is_from": "OQMD"}], "energy_above_that_mixture_meV_per_atom": 9}, "structure": {"cell": {"a": 6.382, "b": 11.055, "c": 6.413, "beta": 109.35}, "sites": [["Sr", "2a", 0, 0, 0], ["Sr", "4g", 0, 0.3354, 0], ["Th", "4h", 0, 0.1668, 0.5], ["Np", "2d", 0, 0.5, 0.5], ["N", "4i", 0.244, 0, 0.7081], ["N", "8j", 0.2321, 0.3373, 0.7081]], "relaxed_in": "r²SCAN", "before_relaxation": {"source": "a calculated one from the Alexandria database", "space_group": "C2/m", "cell": {"a": 6.367, "b": 11.031, "c": 6.398, "beta": 109.37}, "sites": [["Sr", "2a", 0, 0, 0], ["Sr", "4g", 0, 0.3358, 0], ["Th", "4h", 0, 0.1668, 0.5], ["Np", "2d", 0, 0.5, 0.5], ["N", "4i", 0.2526, 0, 0.7006], ["N", "8j", 0.2242, 0.343, 0.701]]}}, "notes_on_the_results": {"notes": ["Through its 6 N, each Sr shares edges with 6 Sr, 4 Th and 2 Np, and corners with 4 Th and 2 Np. Through its 6 N, Th shares edges with 6 Sr, 3 Th and 3 Np, and corners with 6 Sr. Through its 6 N, Np shares edges with 6 Sr and 6 Th, and corners with 6 Sr.", "The magnetic order is undecided, since the lowest states are too close to rank with confidence.", "The gap depends on the order: in r²SCAN and on the same k-points, another state, with opposed spins and no net moment, has a gap that is 0.08 eV wider.", "The band gap is indirect, from a point near k = (0.64, 0, −0.52) to the zone-boundary point k = (0, 1, 0). Both edges of the gap belong to the majority spin. The least direct gap within one spin lies at the zone-boundary point k = (0, 1, 0). r²SCAN puts the filled 5f levels of neptunium too high and the empty ones too low, so the real gap may be much wider than r²SCAN's. Here k is in the reciprocal axes of the conventional cell.", "Spin–orbit coupling changes the gap by at most a third, and on average narrows the direct gaps by under a third of the least one, so the bands are taken not to be inverted by it."]}, "run_times": {"relaxation_and_ground_state": ["The learned potential PET-OMat, first guess at the structure, which DFT may not use (12 atoms): 9 s on 4 vCPUs (AMD EPYC).", "r²SCAN single point, 6 runs (12 atoms): from 15 s (100 k-points, light settings) to 3.5 min (96 k-points, spin-polarised, light settings) on 4 vCPUs (Intel Xeon), summing to 10 min.", "r²SCAN single point, 10 runs (spin-polarised): from 42 s (24 atoms, 48 k-points, light settings) to 5.6 min (24 atoms, 64 k-points, light settings) on 16 vCPUs (Intel Xeon), summing to 23 min.", "r²SCAN single point (48 atoms, 48 k-points, spin-polarised, light settings): 15 min on 32 vCPUs (Intel Xeon).", "r²SCAN relaxation (12 atoms, 192 k-points, spin-polarised, 8 steps): 5.5 min on 16 vCPUs (Intel Xeon).", "r²SCAN single point with band energies, 3 runs (12 atoms, 192 k-points, spin-polarised): from 67 s (bands at 39 k-points) to 2.2 min (bands at 38 k-points) on 16 vCPUs (Intel Xeon), summing to 5.0 min.", "r²SCAN single point with band energies (12 atoms, 4×4×4 k-mesh, bands at 13 k-points, spin-polarised): 87 s on 4 vCPUs (Intel Xeon).", "r²SCAN+SOC single point with band energies, 2 runs (12 atoms, 4×4×4 k-mesh): 3.7 min (bands at 13 k-points) and 4.0 min (with a search for the band edges over many further k-points) on 16 vCPUs.", "Together these used 20 vCPU-hours."]}}